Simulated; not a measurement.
{"formula": "K2(N3)Cl", "space_group": "P4/mbm", "property": "band gap", "method": {"name": "HSE06, without phonons or spin–orbit coupling, but for the values that name the coupling", "program": "dft"}, "notes": ["The remaining notes are on the crystal's structure and ground state.", "r²SCAN makes azides too stable beside N₂. So an azide can seem stable though the real one would release energy by giving off N₂."], "values": {"band_gap_eV": 5.07, "gap_type": "direct", "valence_top_at": "Z", "conduction_bottom_at": "Z", "least_direct_gap_eV": 5.07, "band_gap_with_spin_orbit_eV": 5.07}, "structure": {"cell": {"a": 5.775, "c": 7.239}, "sites": [["K", "4e", 0, 0, 0.2431], ["N", "2c", 0, 0.5, 0.5], ["N", "4h", 0.1437, 0.6437, 0.5], ["Cl", "2d", 0, 0.5, 0]], "relaxed_in": "r²SCAN", "starting_structure": "a calculated one, made by putting other elements into a structure from the Materials Project or the Crystallography Open Database and relaxing it with the learned potential PET-OMat"}, "ground_state": {"method": "r²SCAN", "program": "dft", "energy_above_hull_meV_per_atom": 27, "band_gap_eV": 4.41, "magnetic_order": "none"}, "notes_on_the_results": {"notes": ["Spin–orbit coupling doesn't change the gap in r²SCAN on this structure, and so is taken not to change HSE06's."], "on_the_method": {"known_error": "In our tests on ten ionic halides to which it gave 4 to 6 eV, HSE06 was 1.1 to 2.6 eV narrower than the measured band gap."}}, "run_times": {"this_property": ["HSE06 single point with band energies (12 atoms, 32 k-points, bands at 1 k-point): 16 s on 16 vCPUs (Intel Xeon).", "r²SCAN+SOC single point with band energies (12 atoms, 36 k-points, with a search for the band edges over many further k-points): 10 s on 16 vCPUs (Intel Xeon).", "Together these used 6.9 vCPU-minutes.", "Of these, the runs added for a study of the band edges with spin–orbit coupling (methods run: r²SCAN+SOC) used 2.7 vCPU-minutes.", "A calculation may also rest on runs that weren't added for it."]}}